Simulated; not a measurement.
{"formula": "LaCeHgO2", "space_group": "I4mm", "property": "orbital make-up of the electronic states", "method": {"name": "r²SCAN, with Löwdin's projections of the states", "program": "our DFT code", "known_error": "In our tests on 61 crystals, our DFT code and VASP agreed within 0.05 eV on a centre and 1 point on a share nine times in ten, but another choice of orbitals often changes a share by 10 to 60% of itself, and typically moves a centre by 0.1 eV, or by 0.3 for an early metal's d and 0.7 for a metal's p."}, "notes": ["Our DFT code projects the states on free atoms' orbitals, made orthogonal by Löwdin's method, and our own script averages over energy, so counts and shares are approximate.", "A shell's centre is the mean energy of the middle 80% of its filled states, over all its element's atoms, and its marks are the means around their 10% and 90% points. Its count includes its share of the bonds, so a formally empty shell has one too.", "What a shell has below the lowest energy that is counted, as in the 2s bands of N, O and F, is left out, so its count can be short.", "Energies are from the Fermi level, and states are counted down to −12 eV, or −17 for Hg 5d. A shell may have gaps between its marks, so its centre is a mean and needn't be a level. Weight in a distant band can pull a mark far out, and the centre too.", "Densities of states are of both spins, and are converged to about 5%, except beside narrow peaks and in dips. Those at the Fermi level are averaged over about 0.1 eV, so beside a steep edge they take in its tail.", "The rest of the states lies in shells that aren't named, such as most elements' outer s, or in no orbital, as between the atoms. Most metals' empty p shells aren't projected on, so their neighbours' counts and shares take in part of that weight.", "The d shells of La and Ce are wide enough to take in part of the neighbours' states, so their weight in the filled states and at the Fermi level can be too high.", "The f shell of La is empty in the free atom, so its count is mixed in from other states, and its weight in the filled states and at the Fermi level depends much on the projection.", "These states are calculated without spin–orbit coupling, which would split Ce 4f and Hg 5d.", "The remaining notes are on the crystal's structure and ground state.", "r²SCAN leaves the 4f electron of trivalent Ce at the Fermi level, which can make an insulator a metal. A partly filled 4f shell has several states in r²SCAN, and a calculation can end in one that is up to 0.1 eV per atom above the lowest.", "Without a U, r²SCAN can turn an insulating oxide or halide with moments into a metal.", "r²SCAN can give a metal moments that are too large, or that the real one lacks, and can choose the wrong order."], "caution": "The crystal's structure or ground state is in some doubt; see the notes after the results.", "values": {"filled_shells": {"La 5d": {"electrons_per_atom": 1.6, "centre_eV": -3.98, "lower_mark_eV": -6.1, "upper_mark_eV": -0.3}, "La 4f": {"electrons_per_atom": 0.2, "centre_eV": -3.66, "lower_mark_eV": -5.6, "upper_mark_eV": -0.2}, "Ce 5d": {"electrons_per_atom": 1.6, "centre_eV": -4.2, "lower_mark_eV": -6.1, "upper_mark_eV": -0.4}, "Ce 4f": {"electrons_per_atom": 1.2, "centre_eV": -0.73, "lower_mark_eV": -4.6, "upper_mark_eV": -0.2}, "Hg 5d": {"electrons_per_atom": 9.9, "centre_eV": -7.66, "lower_mark_eV": -7.8, "upper_mark_eV": -7.5}, "O 2p": {"electrons_per_atom": 4.7, "centre_eV": -5.09, "lower_mark_eV": -5.7, "upper_mark_eV": -4.2}}, "states_at_the_fermi_level_per_eV_per_atom": 0.47, "mean_states_per_eV_per_atom_in_ranges_from_the_fermi_level": {"−1.5 to 0 eV": 0.4, "−0.3 to 0 eV": 0.59, "0 to 0.3 eV": 0.67, "0 to 1.5 eV": 1.37}, "shares_at_the_fermi_level_percent": {"Ce 4f": 23, "La 5d": 22, "Ce 5d": 15, "La 4f": 5, "O 2p": 4, "the rest": 30}, "states_at_the_fermi_level_per_eV_per_atom_of_its_element": {"La 5d": 0.52, "La 4f": 0.12, "Ce 5d": 0.36, "Ce 4f": 0.53, "Hg 5d": 0.008, "O 2p": 0.047}}, "structure": {"cell": {"a": 4.118, "c": 12.841}, "sites": [["La", "2a", 0, 0, 0], ["Ce", "2a", 0, 0, 0.3182], ["Hg", "2a", 0, 0, 0.6564], ["O", "4b", 0, 0.5, 0.4038]], "relaxed_in": "r²SCAN", "starting_structure": "a calculated one from the Alexandria database"}, "ground_state": {"method": "r²SCAN", "program": "our DFT code", "energy_above_hull_meV_per_atom": 0, "magnetic_order": "ferromagnetic", "kind_of_order_is_decided_in_this_method": false}, "notes_on_the_results": {"notes": ["Within 1.5 eV of the Fermi level the density of states, per eV and atom and averaged over about 0.1 eV, is highest (4.28) at the upper end of that range. Unaveraged, it is under 0.002, as in a gap or a very light band, from about −3.77 to −1.22 eV.", "The remaining notes are on the crystal's structure and ground state.", "The magnetic order is undecided, since the states that were compared may fill their orbitals differently."]}, "run_times": {"this_property": ["Our DFT code, r²SCAN single point with density of states, 2 runs (5 atoms, 17×17×17 k-mesh for the density of states, spin-polarised): 66 s (9×9×9 k-mesh) and 2.1 min (14×14×14 k-mesh) on 16 vCPUs (Intel Xeon)."]}}